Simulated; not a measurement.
{"material": "amorphous SiO₂/largely crystalline HfO₂ with an oxide layer of 75% Gd and 25% Ca", "family": "dipole layers between amorphous silica and largely crystalline hafnia", "design": {"dopant": "Gd", "codopant": "Ca", "share": 25}, "added_cations_1e14_per_cm2": {"Ca": 1.81, "Gd": 5.44}, "method": "Learned potentials made this structure. NEP89 quenched the two films, and PET-MAD relaxed them, and then, with every mass set to 25 u, melted the middle of the stack at 5000 K, held it at 3200 K for 4.5 ps, cooled it to 1400 K in 9 ps and then to 100 K, and relaxed it. r²SCAN in VASP at 420 eV (PAW, Γ point, dipole correction) then relaxed it for up to 12 steps, towards 0.12 eV/Å. Atoms tagged 0 stayed where the potentials put them, and those tagged 2 moved as one body. A threshold shift is the vacuum step of a blank, which is the same stack with a layer of HfO₂, less this stack's. The learned potential is poor for open 4f shells, so it melted Y in place of Gd, and only the DFT relaxation tells the two apart. There Gd is trivalent, with its 4f electrons held in the core, so their levels are left out of the gap. Our DFT code has no PAW file of Eu, Gd or Yb with 4f in the core, so VASP calculated these cells. The undoped ones are our DFT code's.", "check_against_measurements": "This method missed its check: for six elements, differences between mean shifts were 0.32 V off, where 0.25 was allowed and predicting no change gives 0.44. That supports a large change's direction, and not its size. The other quantities are unchecked. No measured shift was compared for Ca. Measured with Gd alone, in other stacks: about −0.35 V from a cap of unknown dose, though +0.11 V without the gate's silicon overlayer (Caraveo-Frescas et al., Applied Physics Letters, 2012).", "limits": "There is no silicon channel, gate metal or fixed charge, and the layer was put at the interface by hand. The potentials have no explicit long-range electrostatics. PET-MAD's energies favour large dipoles more than r²SCAN's do, so it probably exaggerates differences between layers. The slab's free faces can set its gap. The melt's height is fixed by an assumed volume for each oxide, which the added thickness mostly repeats.", "note": "This is one small glass. Its step scatters from glass to glass by 0.6 to 1.2 V, depending on the layer, so only the mean of many is a prediction. A state's shares are of its weight inside VASP's PAW spheres, and another division would give other shares.", "zero_of_the_shifts": "The blank only adds HfO₂ to HfO₂, which should shift nothing, yet its vacuum step lies 0.26 ± 0.05 V from that of the stack with no layer, for an unknown cause. So the zero of these shifts is unsure by about that much, and those from the blank were mostly more negative than the measured ones.", "threshold_shift_of_all_cells_V": {"mean": -0.67, "standard_error": 0.079, "cells": 127, "mean_from_the_stack_with_no_layer": -0.409}, "r2SCAN": {"vacuum_step_hafnia_less_silica_eV": -1.197, "slab_gap_eV": 4.316, "highest_filled_state_shares": {"O": 0.94, "Si": 0.0, "Hf": 0.05, "Gd": 0.01, "Ca": 0.0}, "lowest_empty_state_shares": {"O": 0.13, "Si": 0.0, "Hf": 0.84, "Gd": 0.01, "Ca": 0.01}, "threshold_shift_V": -0.448, "largest_force_left_eV_per_angstrom": 0.079, "dopants": {"Ca": {"effective_coordination_number": 5.28, "oxygen_bond_angstrom": 2.344, "share_of_its_oxygens_on_Si": 0.0, "share_of_its_oxygens_on_Hf": 1.0}, "Gd": {"effective_coordination_number": 5.28, "oxygen_bond_angstrom": 2.293, "share_of_its_oxygens_on_Si": 0.38, "share_of_its_oxygens_on_Hf": 0.73}}, "Si_O_Si_bridges": 41, "oxygens_on_one_Si": 14, "O_O_bonds": 0}, "structure_from_the_learned_potentials": {"cell_angstrom": [10.5, 10.5, 29.0], "elements": "O O O O O O Si Si Si O O O Si O Si Si Si Si O O O O O Si O O O Si O O Si O O O Si O O O Si O O Si O O O O O Si Si O Si O O O O O Si O O Si O Si O Si Si Si O O Si O O O O Hf Hf O Hf Hf O O Hf O O O Hf O O O O O O O Hf O Hf O O O O O Hf Hf O O O Hf Hf Hf O Hf O Hf O O O Hf O Hf O O O O O Hf O O O O O Hf O O Hf O Hf O O O Hf O O Hf Hf O Gd O O Gd O Ca O Gd O O Gd O O O Ca Gd O Gd O", "tags": "1100110000001101000110000111010110110110110000010000101110000101010101111222211212222121212221212122212221121111211212122121111222121111111122121111111111111111111", "positions_angstrom": [[0.826, 5.445, 12.058], [3.155, 5.753, 10.801], [2.245, 6.961, 5.897], [9.739, 0.756, 5.11], [3.428, 2.058, 12.759], [7.832, 10.119, 9.299], [4.377, 3.445, 6.678], [8.325, 4.834, 6.458], [2.793, 5.748, 6.825], [3.972, 4.904, 6.046], [1.731, 2.239, 8.748], [9.006, 8.667, 5.438], [5.99, 0.407, 14.968], [7.209, 9.854, 14.875], [6.05, 4.673, 8.686], [9.253, 10.36, 10.092], [5.438, 9.182, 6.514], [8.047, 7.608, 6.235], [8.058, 1.578, 6.881], [1.378, 1.513, 11.186], [4.001, 8.106, 10.221], [2.16, 9.079, 7.647], [0.265, 2.458, 6.687], [9.608, 6.411, 8.469], [4.755, 3.789, 8.238], [7.061, 4.299, 9.913], [3.102, 10.085, 11.665], [2.438, 0.957, 12.237], [3.973, 8.956, 5.839], [8.818, 4.432, 11.859], [6.451, 1.424, 6.758], [9.773, 1.351, 9.68], [3.254, 4.925, 13.382], [10.213, 9.863, 7.317], [10.143, 4.914, 11.084], [0.251, 3.725, 10.199], [1.187, 9.284, 5.24], [5.447, 6.046, 9.339], [1.285, 0.302, 15.058], [9.506, 5.06, 7.571], [9.646, 6.102, 10.056], [2.426, 5.842, 12.29], [5.422, 9.258, 8.157], [1.712, 4.614, 7.297], [3.032, 2.526, 6.564], [6.487, 8.022, 6.108], [5.645, 2.652, 6.046], [3.96, 6.594, 9.642], [9.346, 2.083, 6.021], [3.34, 6.514, 8.137], [2.411, 8.58, 6.111], [6.914, 4.845, 7.305], [9.151, 9.963, 11.631], [8.411, 7.38, 7.844], [0.159, 9.414, 9.752], [1.432, 0.314, 13.398], [0.633, 2.196, 9.945], [0.404, 7.352, 8.24], [8.251, 6.157, 5.521], [1.647, 2.975, 7.319], [6.047, 0.08, 5.955], [4.47, 9.257, 11.251], [5.942, 1.275, 8.291], [7.277, 4.897, 11.467], [10.173, 9.781, 5.696], [6.217, 10.357, 9.088], [8.738, 3.546, 5.537], [5.486, 10.298, 10.523], [0.667, 8.96, 8.261], [6.193, 4.07, 12.341], [5.131, 8.71, 12.613], [2.269, 7.412, 12.774], [3.192, 9.648, 17.487], [1.978, 4.408, 22.358], [8.975, 4.402, 22.364], [0.226, 0.266, 22.066], [0.231, 6.991, 23.459], [7.126, 8.198, 19.727], [4.984, 4.154, 20.142], [7.229, 5.517, 22.079], [3.911, 0.956, 16.981], [7.229, 0.268, 22.073], [5.48, 5.848, 23.89], [0.21, 2.988, 21.875], [3.727, 1.738, 23.459], [8.831, 9.88, 20.102], [1.976, 0.598, 23.876], [1.132, 3.801, 15.661], [5.474, 3.036, 23.843], [0.303, 9.576, 17.832], [1.986, 8.291, 23.822], [3.745, 8.24, 21.87], [0.222, 1.74, 23.458], [4.489, 10.242, 15.134], [3.736, 6.993, 23.458], [1.633, 1.839, 19.848], [8.981, 8.289, 23.836], [5.927, 1.222, 16.457], [1.982, 5.852, 23.882], [1.969, 3.038, 23.825], [5.481, 9.653, 22.354], [0.267, 3.461, 19.636], [8.977, 0.593, 23.884], [3.73, 0.268, 22.064], [5.486, 8.29, 23.834], [3.472, 2.637, 19.68], [4.863, 3.261, 13.439], [5.48, 4.402, 22.367], [1.866, 9.728, 20.256], [9.123, 6.026, 17.356], [10.274, 4.403, 17.877], [6.718, 3.202, 16.587], [5.472, 0.593, 23.882], [9.074, 4.166, 20.317], [8.42, 6.795, 19.019], [7.225, 1.739, 23.466], [5.838, 9.706, 20.3], [8.976, 9.652, 22.357], [7.992, 7.271, 16.088], [8.984, 5.846, 23.888], [3.735, 2.989, 21.877], [4.54, 5.677, 17.666], [3.733, 5.515, 22.074], [1.795, 8.134, 17.227], [2.273, 1.281, 15.836], [4.364, 0.959, 19.042], [3.426, 2.935, 17.667], [8.968, 3.036, 23.842], [7.223, 2.986, 21.881], [1.979, 9.657, 22.35], [6.203, 8.436, 17.942], [0.227, 5.514, 22.073], [3.931, 5.862, 19.536], [9.408, 8.294, 13.82], [0.235, 0.089, 19.481], [10.095, 1.847, 18.459], [2.159, 4.437, 20.056], [5.044, 3.817, 15.371], [6.054, 6.868, 16.736], [5.581, 6.868, 20.009], [0.225, 8.239, 21.873], [7.233, 6.993, 23.465], [10.327, 2.666, 16.477], [7.235, 8.238, 21.876], [3.636, 8.276, 14.363], [5.976, 1.64, 13.922], [2.817, 6.951, 15.965], [7.126, 7.937, 13.432], [0.033, 7.234, 16.76], [7.038, 1.169, 19.895], [5.506, 7.229, 14.896], [3.041, 4.713, 15.976], [7.168, 6.446, 11.885], [7.163, 5.155, 17.181], [0.328, 8.824, 12.424], [2.69, 7.348, 18.906], [8.53, 3.101, 15.869], [10.281, 0.76, 15.482], [7.092, 4.744, 19.539], [9.316, 9.055, 15.819], [1.462, 9.198, 15.285], [3.843, 9.248, 19.546], [6.902, 2.79, 18.446]]}, "structure_after_r2SCAN": {"cell_angstrom": [10.5, 10.5, 29.0], "elements": "O O O O O O Si Si Si O O O Si O Si Si Si Si O O O O O Si O O O Si O O Si O O O Si O O O Si O O Si O O O O O Si Si O Si O O O O O Si O O Si O Si O Si Si Si O O Si O O O O Hf Hf O Hf Hf O O Hf O O O Hf O O O O O O O Hf O Hf O O O O O Hf Hf O O O Hf Hf Hf O Hf O Hf O O O Hf O Hf O O O O O Hf O O O O O Hf O O Hf O Hf O O O Hf O O Hf Hf O Gd O O Gd O Ca O Gd O O Gd O O O Ca Gd O Gd O", "tags": "1100110000001101000110000111010110110110110000010000101110000101010101111222211212222121212221212122212221121111211212122121111222121111111122121111111111111111111", "positions_angstrom": [[0.76, 5.315, 11.982], [3.119, 5.697, 10.728], [2.245, 6.961, 5.897], [9.739, 0.756, 5.11], [3.255, 1.976, 12.771], [7.795, 10.093, 9.283], [4.377, 3.445, 6.678], [8.325, 4.834, 6.458], [2.793, 5.748, 6.825], [3.972, 4.904, 6.046], [1.731, 2.239, 8.748], [9.006, 8.667, 5.438], [5.713, 0.335, 14.855], [6.889, 9.742, 14.81], [6.05, 4.673, 8.686], [9.221, 10.388, 10.037], [5.438, 9.182, 6.514], [8.047, 7.608, 6.235], [8.058, 1.578, 6.881], [1.221, 1.571, 11.175], [3.953, 8.093, 10.179], [2.16, 9.079, 7.647], [0.265, 2.458, 6.687], [9.608, 6.411, 8.469], [4.755, 3.789, 8.238], [7.046, 4.217, 9.879], [2.982, 10.109, 11.501], [2.271, 0.905, 12.167], [3.973, 8.956, 5.839], [8.749, 4.361, 11.831], [6.451, 1.424, 6.758], [9.736, 1.341, 9.517], [3.132, 4.852, 13.275], [10.213, 9.863, 7.317], [10.047, 4.857, 11.024], [0.11, 3.725, 10.044], [1.187, 9.284, 5.24], [5.453, 6.038, 9.349], [0.922, 0.19, 14.904], [9.506, 5.06, 7.571], [9.587, 6.117, 10.062], [2.331, 5.775, 12.176], [5.422, 9.258, 8.157], [1.712, 4.614, 7.297], [3.032, 2.526, 6.564], [6.487, 8.022, 6.108], [5.645, 2.652, 6.046], [3.956, 6.579, 9.628], [9.346, 2.083, 6.021], [3.34, 6.514, 8.137], [2.411, 8.58, 6.111], [6.914, 4.845, 7.305], [9.128, 10.096, 11.593], [8.411, 7.38, 7.844], [0.113, 9.404, 9.737], [1.276, 0.179, 13.282], [0.557, 2.203, 9.87], [0.404, 7.352, 8.24], [8.251, 6.157, 5.521], [1.647, 2.975, 7.319], [6.047, 0.08, 5.955], [4.365, 9.268, 11.205], [5.942, 1.275, 8.291], [7.2, 4.785, 11.438], [10.173, 9.781, 5.696], [6.19, 10.356, 9.096], [8.738, 3.546, 5.537], [5.433, 10.292, 10.518], [0.667, 8.96, 8.261], [6.098, 3.948, 12.271], [4.938, 8.692, 12.59], [2.12, 7.343, 12.619], [2.867, 9.464, 17.197], [1.572, 4.231, 22.102], [8.569, 4.225, 22.108], [-0.18, 0.089, 21.81], [-0.175, 6.814, 23.204], [6.798, 8.092, 19.488], [4.582, 4.016, 19.906], [6.823, 5.34, 21.823], [3.568, 0.827, 16.796], [6.823, 0.091, 21.817], [5.074, 5.67, 23.634], [-0.196, 2.811, 21.619], [3.321, 1.561, 23.203], [8.427, 9.695, 19.854], [1.57, 0.421, 23.62], [0.786, 3.678, 15.418], [5.068, 2.859, 23.588], [-0.048, 9.499, 17.624], [1.58, 8.114, 23.566], [3.339, 8.063, 21.615], [-0.184, 1.562, 23.202], [4.167, 10.269, 14.931], [3.33, 6.816, 23.203], [1.247, 1.691, 19.598], [8.576, 8.111, 23.58], [5.617, 1.087, 16.366], [1.576, 5.674, 23.626], [1.563, 2.861, 23.569], [5.075, 9.476, 22.099], [-0.128, 3.318, 19.402], [8.572, 0.416, 23.628], [3.324, 0.091, 21.808], [5.08, 8.113, 23.578], [3.077, 2.504, 19.443], [4.702, 3.19, 13.327], [5.074, 4.225, 22.111], [1.463, 9.581, 20.017], [8.743, 5.829, 17.088], [9.945, 4.266, 17.657], [6.417, 3.054, 16.389], [5.066, 0.416, 23.626], [8.688, 4.027, 20.079], [8.002, 6.644, 18.717], [6.819, 1.562, 23.21], [5.464, 9.544, 20.066], [8.571, 9.475, 22.101], [7.618, 7.036, 15.775], [8.578, 5.669, 23.632], [3.329, 2.812, 21.622], [4.152, 5.575, 17.458], [3.327, 5.338, 21.818], [1.391, 7.992, 17.044], [1.862, 1.139, 15.771], [3.97, 0.816, 18.837], [3.083, 2.795, 17.456], [8.562, 2.859, 23.586], [6.817, 2.809, 21.625], [1.573, 9.48, 22.095], [5.952, 8.362, 17.69], [-0.179, 5.337, 21.817], [3.546, 5.726, 19.324], [9.082, 8.181, 13.702], [-0.144, -0.022, 19.276], [9.697, 1.713, 18.245], [1.764, 4.272, 19.827], [4.778, 3.706, 15.239], [5.717, 6.71, 16.622], [5.183, 6.768, 19.706], [-0.181, 8.062, 21.618], [6.827, 6.816, 23.21], [10.016, 2.547, 16.26], [6.829, 8.06, 21.62], [3.319, 8.248, 14.283], [5.838, 1.609, 13.867], [2.352, 6.838, 15.763], [6.838, 7.713, 13.464], [-0.384, 7.122, 16.648], [6.619, 1.028, 19.645], [5.079, 7.065, 14.834], [2.713, 4.627, 15.74], [7.034, 6.328, 11.823], [6.784, 4.993, 16.991], [0.086, 8.687, 12.365], [2.275, 7.169, 18.682], [8.237, 3.049, 15.691], [9.911, 0.677, 15.235], [6.704, 4.626, 19.327], [8.946, 8.969, 15.711], [1.013, 9.073, 15.108], [3.464, 9.074, 19.309], [6.572, 2.68, 18.25]]}, "run_times": ["melt and quench of 2 cells with the learned potential PET-MAD, 64 runs (163 atoms): 2,271 to 5,568 s each on 4 vCPUs (AMD EPYC, Intel Xeon).", "r²SCAN relaxation in VASP, 127 runs (163 atoms): 936 to 10,244 s each on 16 vCPUs (AMD EPYC, Intel Xeon).", "HSE06 single point in VASP, 4 runs (163 atoms): 1,462 to 2,427 s each on 16 vCPUs (AMD EPYC, Intel Xeon)."]}